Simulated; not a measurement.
{"formula": "K2FeIO6", "space_group": "Fm-3m", "property": "magnetocrystalline anisotropy and orbital moments", "method": {"name": "r²SCAN with spin–orbit coupling, in the projected form, by second variation", "program": "dft", "known_error": "On insulators with first-row d³ or high-spin d⁵ ions in our tests, it missed the measured anisotropy by up to 0.35 meV per magnetic atom. On eight of those in the DFT code, second variation missed by up to 0.13 meV, which was half of that crystal's measured value, and gave the wrong sign for one with a tiny anisotropy. r²SCAN has no unique form for spins that can tilt. On 60 random magnets with small cells, in the DFT code but with older PAW data and coarser k-meshes, the spin–orbit part in its multicollinear form, which we trust less, differed from the projected form's by a median of 21%, and had the other sign for 6. In the projected form, second variation came within 10% of self-consistent runs for 56 of the 58 of those that had both."}, "notes": ["The anisotropy is for 0 K, and includes the dipolar energy. We haven't tested the orbital moments against measurements.", "The remaining notes are on the crystal's structure and ground state.", "r²SCAN can choose the wrong magnetic order, or give one to a crystal that really has none."], "caution": "The crystal's structure or ground state is in some doubt; see the notes after the results.", "structure": {"cell": {"a": 7.84}, "sites": [["K", "8c", 0.25, 0.25, 0.25], ["Fe", "4a", 0, 0, 0], ["I", "4b", 0.5, 0.5, 0.5], ["O", "24e", 0.2588, 0, 0]], "relaxed_in": "r²SCAN", "starting_structure": "a calculated one from the Alexandria database"}, "values": {"anisotropy_constant_MJ_per_m3": -0.3, "anisotropy_energy_meV_per_magnetic_atom": -0.23, "easy_plane_at_right_angles_to": "c", "direction_is_clear_of_the_known_error": false, "orbital_moments_μB": {"spins along c": {"Fe": 0.017}, "spins along a": {"Fe": 0.017}}}, "ground_state": {"method": "r²SCAN", "program": "dft", "energy_above_hull_meV_per_atom": 60, "magnetic_order": "antiferromagnetic"}, "notes_on_the_results": {"notes": ["In the calculated order, spins are opposed in 2/3 of the Fe–Fe pairs at 5.54 Å and in none at 7.84 Å. The real crystal's pattern can be another.", "Spin–orbit coupling is added to the collinear state by second variation. In r²SCAN the spin moments within atomic spheres are Fe ±3.87; O ±0.08 and ±0.04 μB. Without spin–orbit coupling, and on a rough k-mesh, the gap is about 1.1 eV.", "The spins come out lying in the plane at right angles to c. Along c they cost 0.226 meV per magnetic atom more, so K = −0.300 MJ/m³, to within about 0.004 from the k-points and their smearing. In our tests on insulators semilocal functionals have missed by as much as this K, so which direction is easiest is in some doubt. The order has less symmetry than the crystal, and this is for the domain whose spins are reversed by the shortest step along [011] and kept by that along [110].", "In meV per magnetic atom, the energy along a less that along c is made of −0.187 from spin–orbit coupling in second variation and −0.039 from the dipolar fields between the atoms (without a sample's shape). Half the change in each element's spin–orbit energy is K +0.000, Fe −0.053, I −0.135, O −0.001. That splits what two elements cause together equally between them, and would add up to the first part if second order were exact.", "Orbital moments are means over a site's atoms, projected on orthogonalised (Löwdin) atomic orbitals, in second variation, and positive where parallel to the atom's spin.", "The dipolar part is summed over the spin density of the run without spin–orbit coupling. It leaves out each atom's field on itself, taking an atom to be all the points that lie nearest to it. With touching spheres as the atoms, it would be −0.040 meV per magnetic atom, in place of −0.039.", "In its projected form, r²SCAN sees the spin density only along the direction that is being tested, so a tilt of the spins away from that direction has no exchange field.", "The finest k-mesh has 256 points, with a smearing of 0.05 eV. The directions are compared by their free energies at that smearing. The PAW data and the cutoff, of 594 eV, are the defaults of the DFT code.", "The remaining notes are on the crystal's structure and ground state.", "In its magnetic order, a distortion strains the crystal by up to 0.2%, which is averaged out in the structure that is given.", "Without a U, the gap in r²SCAN of a compound with moments on an open d shell can be several times too narrow."]}, "run_times": {"this_property": ["r²SCAN single point (20 atoms, 32 k-points, spin-polarised): 10 s on 4 vCPUs (Intel Xeon).", "NumPy and SciPy, dipolar sum over the spin density: 10 s on 4 vCPUs (Intel Xeon).", "r²SCAN single point with force-theorem magnetic anisotropy, continued from the converged state, 2 runs (20 atoms, 32 k-points, spin-polarised): 33 s and 86 s (256-point k-mesh for the non-self-consistent bands) on 4 vCPUs (Intel Xeon).", "Together these used 9.3 vCPU-minutes."]}}